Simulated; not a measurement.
{"material": "amorphous SiO₂/largely crystalline HfO₂ with an oxide layer of 50% Ga and 50% Gd", "family": "dipole layers between amorphous silica and largely crystalline hafnia", "design": {"dopant": "Ga", "codopant": "Gd", "share": 50}, "added_cations_1e14_per_cm2": {"Ga": 3.63, "Gd": 3.63}, "method": "Learned potentials made this structure. NEP89 quenched the two films, and PET-MAD relaxed them, and then, with every mass set to 25 u, melted the middle of the stack at 5000 K, held it at 3200 K for 4.5 ps, cooled it to 1400 K in 9 ps and then to 100 K, and relaxed it. r²SCAN in VASP at 420 eV (PAW, Γ point, dipole correction) then relaxed it for up to 12 steps, towards 0.12 eV/Å. Atoms tagged 0 stayed where the potentials put them, and those tagged 2 moved as one body. A threshold shift is the vacuum step of a blank, which is the same stack with a layer of HfO₂, less this stack's. The learned potential is poor for open 4f shells, so it melted Y in place of Gd, and only the DFT relaxation tells the two apart. There Gd is trivalent, with its 4f electrons held in the core, so their levels are left out of the gap. Our DFT code has no PAW file of Eu, Gd or Yb with 4f in the core, so VASP calculated these cells. The undoped ones are our DFT code's.", "check_against_measurements": "This method missed its check: for six elements, differences between mean shifts were 0.32 V off, where 0.25 was allowed and predicting no change gives 0.44. That supports a large change's direction, and not its size. The other quantities are unchecked. No measured shift was compared for Ga. Measured with Gd alone, in other stacks: about −0.35 V from a cap of unknown dose, though +0.11 V without the gate's silicon overlayer (Caraveo-Frescas et al., Applied Physics Letters, 2012).", "limits": "There is no silicon channel, gate metal or fixed charge, and the layer was put at the interface by hand. The potentials have no explicit long-range electrostatics. PET-MAD's energies favour large dipoles more than r²SCAN's do, so it probably exaggerates differences between layers. The slab's free faces can set its gap. The melt's height is fixed by an assumed volume for each oxide, which the added thickness mostly repeats.", "note": "This is one small glass. Its step scatters from glass to glass by 0.6 to 1.2 V, depending on the layer, so only the mean of many is a prediction. A state's shares are of its weight inside VASP's PAW spheres, and another division would give other shares.", "zero_of_the_shifts": "The blank only adds HfO₂ to HfO₂, which should shift nothing, yet its vacuum step lies 0.26 ± 0.05 V from that of the stack with no layer, for an unknown cause. So the zero of these shifts is unsure by about that much, and those from the blank were mostly more negative than the measured ones. This layer's mean shift is negative from the blank and positive from the stack with no layer, so the calculation doesn't show which way it moves a threshold.", "threshold_shift_of_all_cells_V": {"mean": -0.247, "standard_error": 0.072, "cells": 127, "mean_from_the_stack_with_no_layer": 0.017}, "r2SCAN": {"vacuum_step_hafnia_less_silica_eV": -1.752, "slab_gap_eV": 3.389, "highest_filled_state_shares": {"Si": 0.01, "O": 0.93, "Hf": 0.0, "Gd": 0.05, "Ga": 0.0}, "lowest_empty_state_shares": {"Si": 0.01, "O": 0.38, "Hf": 0.08, "Gd": 0.09, "Ga": 0.44}, "threshold_shift_V": 0.505, "largest_force_left_eV_per_angstrom": 0.413, "dopants": {"Ga": {"effective_coordination_number": 3.96, "oxygen_bond_angstrom": 1.889, "share_of_its_oxygens_on_Si": 0.47, "share_of_its_oxygens_on_Hf": 0.47}, "Gd": {"effective_coordination_number": 4.74, "oxygen_bond_angstrom": 2.268, "share_of_its_oxygens_on_Si": 0.53, "share_of_its_oxygens_on_Hf": 0.41}}, "Si_O_Si_bridges": 41, "oxygens_on_one_Si": 14, "O_O_bonds": 0}, "structure_from_the_learned_potentials": {"cell_angstrom": [10.5, 10.5, 29.0], "elements": "Si O O O O O O Si O Si O O Si O Si Si O O O O O O O Si O Si Si Si O Si O O Si O Si O O O Si Si O O O O O O Si Si O O O O O O Si Si O O O O O Si Si O O O O Si O Si O Si Hf O O Hf O O Hf Hf Hf O O Hf O O Hf O O O O O O Hf Hf O O Hf O O O O O O O O Hf O O Hf O O Hf Hf O O Hf O O O O O O Hf O Hf O O O Hf O O O Hf Hf Hf Hf O O O O O Hf Hf O O O O O Gd Ga O Ga O Gd Gd Ga O O O O O Gd Ga", "tags": "11101010101011101001100101010110001111101001011000011100110100110100000121111222111222112121221211121112111222122122121122212111121221212121222211111111111111111111", "positions_angstrom": [[8.426, 3.493, 11.612], [9.447, 6.256, 14.44], [1.712, 5.389, 13.804], [4.388, 4.452, 6.158], [0.184, 5.522, 11.632], [7.135, 4.186, 6.091], [5.383, 1.055, 16.163], [8.097, 5.47, 6.467], [7.531, 2.22, 11.98], [2.338, 1.19, 5.902], [6.345, 1.178, 9.905], [5.652, 2.505, 7.536], [5.94, 7.487, 9.7], [7.002, 6.296, 10.064], [0.517, 1.895, 10.972], [0.326, 8.301, 8.528], [8.251, 10.292, 11.268], [5.387, 7.601, 8.136], [7.51, 8.94, 7.069], [5.883, 0.512, 12.517], [3.418, 9.235, 12.02], [2.685, 3.723, 7.87], [7.8, 0.941, 7.66], [3.18, 2.859, 11.325], [9.202, 10.196, 5.514], [5.251, 1.856, 13.249], [0.176, 9.542, 5.845], [1.692, 5.485, 12.173], [9.549, 5.746, 5.766], [3.879, 1.714, 15.718], [9.505, 8.395, 9.524], [5.148, 8.707, 5.874], [6.307, 1.23, 8.307], [0.181, 9.492, 7.459], [4.198, 7.55, 14.911], [7.968, 3.844, 10.083], [1.676, 8.599, 9.328], [4.715, 7.342, 10.721], [7.383, 5.022, 9.181], [5.132, 10.328, 6.13], [8.142, 4.736, 12.602], [1.743, 5.409, 5.93], [5.978, 4.854, 8.372], [2.624, 4.358, 11.381], [0.517, 6.892, 7.737], [3.39, 2.072, 9.8], [3.703, 7.677, 11.945], [0.481, 6.482, 6.163], [0.49, 7.967, 5.378], [2.345, 2.781, 5.445], [3.814, 0.568, 5.585], [6.895, 8.739, 10.025], [3.526, 3.213, 16.222], [1.96, 1.92, 11.86], [2.765, 4.144, 6.3], [6.256, 7.944, 6.805], [9.93, 2.864, 11.632], [2.337, 6.886, 11.696], [8.501, 5.274, 8.042], [4.616, 2.762, 12.034], [6.557, 0.323, 5.467], [7.849, 10.387, 6.398], [7.025, 0.826, 11.36], [8.62, 7.801, 11.987], [1.267, 0.123, 5.273], [0.911, 2.51, 9.483], [5.297, 0.058, 7.756], [2.272, 2.344, 8.616], [1.971, 1.234, 7.486], [5.749, 4.013, 6.982], [7.004, 6.656, 6.187], [8.413, 8.749, 10.694], [10.016, 2.189, 23.292], [4.436, 9.134, 17.899], [7.162, 3.925, 19.948], [0.539, 5.684, 19.496], [2.923, 7.215, 15.957], [3.618, 3.938, 23.718], [2.175, 7.437, 22.197], [4.766, 5.686, 23.285], [3.208, 3.83, 18.224], [9.589, 5.736, 17.79], [7.155, 7.421, 20.037], [10.014, 5.688, 23.3], [6.016, 5.687, 21.7], [6.058, 0.436, 23.666], [0.44, 2.27, 19.611], [1.902, 4.043, 19.983], [8.866, 7.44, 23.727], [1.76, 5.682, 17.838], [8.869, 0.445, 23.727], [1.917, 0.283, 20.062], [8.867, 3.937, 23.722], [4.764, 9.184, 23.29], [0.547, 9.176, 19.557], [0.765, 9.182, 21.715], [9.925, 0.416, 19.811], [8.379, 3.972, 18.249], [9.523, 2.223, 18.076], [0.809, 3.94, 23.665], [4.311, 5.623, 18.008], [7.027, 2.131, 17.987], [9.861, 4.043, 19.74], [3.293, 9.185, 21.903], [9.898, 7.444, 19.734], [1.911, 9.131, 17.912], [3.202, 7.312, 18.261], [8.545, 2.19, 21.903], [0.809, 0.439, 23.665], [7.431, 7.439, 22.193], [9.641, 9.257, 17.951], [3.617, 7.437, 23.717], [10.016, 9.188, 23.302], [5.726, 5.643, 19.558], [8.544, 9.191, 21.916], [3.29, 5.687, 21.901], [8.427, 0.515, 18.405], [0.772, 2.188, 21.709], [4.643, 0.332, 19.914], [7.193, 0.513, 20.055], [0.764, 5.692, 21.713], [3.296, 2.186, 21.908], [6.058, 3.944, 23.665], [5.759, 2.159, 19.637], [3.618, 0.435, 23.721], [5.703, 9.128, 19.661], [1.835, 2.155, 18.253], [7.084, 5.778, 18.005], [5.653, 7.206, 15.539], [7.432, 0.44, 22.199], [1.936, 7.419, 19.924], [8.543, 5.69, 21.912], [6.057, 7.433, 23.661], [8.373, 7.419, 18.357], [7.429, 3.94, 22.193], [3.147, 0.442, 18.48], [4.764, 2.187, 23.297], [7.074, 9.237, 18.192], [6.018, 2.193, 21.715], [4.634, 3.925, 19.797], [0.808, 7.439, 23.675], [6.018, 9.183, 21.708], [2.18, 3.936, 22.192], [2.181, 0.436, 22.194], [4.251, 7.068, 13.385], [8.159, 0.216, 16.18], [4.304, 2.08, 18.27], [4.606, 7.398, 19.778], [6.272, 2.632, 14.253], [2.338, 10.151, 10.5], [6.898, 2.22, 15.942], [0.344, 0.328, 10.83], [2.293, 9.343, 15.936], [3.904, 1.51, 14.116], [7.539, 5.829, 15.333], [0.86, 6.218, 15.505], [9.41, 9.242, 16.047], [4.012, 9.176, 15.06], [7.85, 3.817, 16.215], [2.793, 0.614, 16.352], [0.586, 8.738, 15.43], [8.169, 7.854, 16.244], [6.076, 9.398, 16.211], [9.295, 6.209, 12.544]]}, "structure_after_r2SCAN": {"cell_angstrom": [10.5, 10.5, 29.0], "elements": "Si O O O O O O Si O Si O O Si O Si Si O O O O O O O Si O Si Si Si O Si O O Si O Si O O O Si Si O O O O O O Si Si O O O O O O Si Si O O O O O Si Si O O O O Si O Si O Si Hf O O Hf O O Hf Hf Hf O O Hf O O Hf O O O O O O Hf Hf O O Hf O O O O O O O O Hf O O Hf O O Hf Hf O O Hf O O O O O O Hf O Hf O O O Hf O O O Hf Hf Hf Hf O O O O O Hf Hf O O O O O Gd Ga O Ga O Gd Gd Ga O O O O O Gd Ga", "tags": "11101010101011101001100101010110001111101001011000011100110100110100000121111222111222112121221211121112111222122122121122212111121221212121222211111111111111111111", "positions_angstrom": [[8.481, 3.486, 11.603], [9.677, 6.077, 14.257], [1.74, 5.094, 13.5], [4.388, 4.452, 6.158], [0.158, 5.464, 11.357], [7.135, 4.186, 6.091], [5.574, 0.723, 15.825], [8.097, 5.47, 6.467], [7.594, 2.213, 11.986], [2.338, 1.19, 5.902], [6.38, 1.231, 9.896], [5.652, 2.505, 7.536], [5.934, 7.484, 9.685], [7.017, 6.312, 10.052], [0.578, 1.888, 11.027], [0.326, 8.301, 8.528], [8.302, 10.305, 11.211], [5.387, 7.601, 8.136], [7.51, 8.94, 7.069], [5.91, 0.52, 12.411], [3.42, 9.107, 12.081], [2.685, 3.723, 7.87], [7.8, 0.941, 7.66], [3.229, 2.892, 11.223], [9.202, 10.196, 5.514], [5.255, 1.857, 13.128], [0.176, 9.542, 5.845], [1.674, 5.39, 11.912], [9.549, 5.746, 5.766], [4.032, 1.4, 15.525], [9.48, 8.378, 9.488], [5.148, 8.707, 5.874], [6.307, 1.23, 8.307], [0.181, 9.492, 7.459], [4.38, 7.166, 14.723], [7.995, 3.873, 10.105], [1.659, 8.588, 9.362], [4.669, 7.31, 10.632], [7.386, 5.026, 9.18], [5.132, 10.328, 6.13], [8.182, 4.725, 12.617], [1.743, 5.409, 5.93], [5.978, 4.854, 8.372], [2.661, 4.379, 11.052], [0.517, 6.892, 7.737], [3.422, 2.031, 9.76], [3.667, 7.552, 11.873], [0.481, 6.482, 6.163], [0.49, 7.967, 5.378], [2.345, 2.781, 5.445], [3.814, 0.568, 5.585], [6.868, 8.751, 10.047], [3.69, 2.889, 16.07], [2.023, 2.02, 11.877], [2.765, 4.144, 6.3], [6.256, 7.944, 6.805], [9.977, 2.86, 11.664], [2.254, 6.857, 11.59], [8.501, 5.274, 8.042], [4.648, 2.838, 11.967], [6.557, 0.323, 5.467], [7.849, 10.387, 6.398], [7.085, 0.842, 11.313], [8.642, 7.81, 11.957], [1.267, 0.123, 5.273], [0.928, 2.468, 9.513], [5.297, 0.058, 7.756], [2.272, 2.344, 8.616], [1.971, 1.234, 7.486], [5.749, 4.013, 6.982], [7.004, 6.656, 6.187], [8.413, 8.756, 10.657], [10.297, 1.773, 23.001], [4.7, 8.742, 17.675], [7.453, 3.501, 19.672], [0.804, 5.285, 19.25], [3.178, 6.766, 15.797], [3.899, 3.522, 23.427], [2.457, 7.02, 21.906], [5.048, 5.27, 22.993], [3.47, 3.442, 18.037], [9.879, 5.331, 17.522], [7.434, 7.01, 19.762], [10.295, 5.272, 23.009], [6.297, 5.271, 21.408], [6.339, 0.02, 23.375], [0.682, 1.857, 19.347], [2.167, 3.634, 19.752], [9.148, 7.023, 23.436], [2.052, 5.264, 17.649], [9.151, 0.029, 23.435], [2.195, -0.159, 19.808], [9.148, 3.521, 23.431], [5.046, 8.768, 22.999], [0.812, 8.761, 19.278], [1.047, 8.765, 21.424], [10.204, -0.006, 19.496], [8.672, 3.588, 17.978], [9.778, 1.825, 17.821], [1.09, 3.524, 23.374], [4.592, 5.216, 17.786], [7.276, 1.726, 17.687], [10.138, 3.644, 19.462], [3.575, 8.769, 21.612], [10.171, 7.035, 19.448], [2.177, 8.721, 17.671], [3.482, 6.899, 18.026], [8.826, 1.773, 21.612], [1.091, 0.022, 23.374], [7.712, 7.022, 21.902], [9.915, 8.821, 17.676], [3.899, 7.02, 23.426], [10.298, 8.772, 23.011], [6.01, 5.234, 19.291], [8.825, 8.774, 21.624], [3.571, 5.271, 21.61], [8.707, 0.098, 18.091], [1.054, 1.771, 21.418], [4.936, -0.066, 19.658], [7.49, 0.126, 19.766], [1.045, 5.275, 21.422], [3.578, 1.769, 21.617], [6.34, 3.527, 23.374], [6.044, 1.748, 19.36], [3.9, 0.018, 23.43], [5.974, 8.718, 19.39], [2.115, 1.744, 18.06], [7.361, 5.354, 17.759], [5.879, 6.832, 15.228], [7.713, 0.023, 21.907], [2.213, 7.009, 19.675], [8.824, 5.273, 21.621], [6.339, 7.017, 23.37], [8.634, 7.003, 18.074], [7.71, 3.524, 21.902], [3.428, 0.039, 18.256], [5.046, 1.77, 23.006], [7.342, 8.839, 17.943], [6.3, 1.777, 21.423], [4.932, 3.51, 19.55], [1.089, 7.023, 23.384], [6.3, 8.766, 21.417], [2.461, 3.52, 21.901], [2.462, 0.019, 21.903], [4.24, 6.752, 13.184], [8.447, -0.239, 15.932], [4.576, 1.674, 18.015], [4.896, 6.988, 19.515], [6.215, 2.672, 14.176], [2.434, 10.129, 10.512], [6.984, 2.01, 15.733], [0.436, 0.313, 10.966], [2.503, 9.01, 15.708], [3.934, 1.335, 13.92], [7.708, 5.391, 14.946], [1.062, 5.852, 15.343], [9.647, 8.788, 15.752], [4.206, 8.791, 14.893], [8.163, 3.445, 15.953], [3.006, 0.264, 16.162], [0.851, 8.335, 15.181], [8.347, 7.446, 16.023], [6.355, 9.03, 15.922], [9.403, 6.224, 12.411]]}, "run_times": ["melt and quench of 2 cells with the learned potential PET-MAD, 64 runs (164 atoms): 2,057 to 6,006 s each on 4 vCPUs (AMD EPYC, Intel Xeon).", "r²SCAN relaxation in VASP, 128 runs (164 atoms): 803 to 10,857 s each on 16 vCPUs (AMD EPYC, Intel Xeon).", "HSE06 single point in VASP, 4 runs (164 atoms): 1,574 to 2,315 s each on 16 vCPUs (AMD EPYC, Intel Xeon)."]}